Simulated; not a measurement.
{"formula": "SrLaCuGaO5", "space_group": "Cc", "property": "relaxed structure and formation energy", "method": {"name": "r²SCAN", "program": "dft", "known_error": "On oxides and halides in our tests, it missed measured formation enthalpies by 0.07 eV per atom and volumes by 1% on average. Its competing phases and elements may have used any of our builds. Put on one zero, their energies agreed within 0.13 meV per atom in nine of ten, but about one magnetic run in fifty ended in another state."}, "notes": ["A learned potential took the relaxation's first steps, and DFT finished it. No distortion of lower symmetry was looked for, except any that an order of spins or orbitals brings, so the crystal may be unstable against one.", "The hull is built from a list of measured and predicted phases of these elements, in the same method. Most of those were relaxed by a learned potential and then loosely by DFT, which in a few left the potential's cell as it was.", "In our tests the cohesive energies of 22 transition metals missed by 0.4 eV per atom on average, and a compound carries its elements' errors in proportion.", "A label such as O1 counts that element's sites, in the structure's order.", "The relaxed crystal is itself among the listed phases, one from the Materials Project.", "r²SCAN can choose the wrong magnetic order, or give one to a crystal that really has none."], "caution": "Some of these results are doubtful; see the notes after them.", "values": {"formation_energy_eV_per_atom": -2.509, "energy_above_hull_meV_per_atom": 5, "cohesive_energy_eV_per_atom": 5.47, "band_gap_eV": 0.68, "gap_is_direct": false, "least_direct_gap_eV": 1.2, "density_g_per_cm3": 5.96, "volume_Å3_per_atom": 13.6, "magnetic_order": "antiferromagnetic", "kind_of_order_is_decided_in_this_method": true, "net_moment_μB_per_formula_unit": 0.0, "dimensions_of_bonding": 3, "is_polar": true, "nearest_neighbours_Å": {"Ga–O": 1.81, "Cu–O": 1.93, "La–O": 2.46, "Sr–O": 2.53}, "neighbours": {"Sr": "9 O at 2.53 to 3.16 Å", "La": "8 O (7 at 2.46 to 2.61 and 1 at 3.00 Å) [1 more O at 3.34 Å]", "Cu": "6 O (4 at 1.93, 1 at 2.42 and 1 at 2.63 Å) [CuO₆ octahedron, uneven bonds, angles 79 to 98°]", "Ga": "4 O at 1.81 to 1.91 Å [GaO₄ tetrahedron, angles 103 to 130°]", "O1 and O2": "2 Cu at 1.93 Å (165 to 175° apart), 2 La at 2.50 to 2.55 Å and 2 Sr at 2.69 to 2.76 Å", "O3": "1 Ga at 1.83 Å, 3 La (1 at 2.46, 1 at 2.61 and 1 at 3.00 Å) and 1 Cu at 2.63 Å", "O4": "2 Ga at 1.90 and 1.91 Å (123° apart), 1 La at 2.51 Å and 1 Sr at 2.59 Å", "O5": "1 Ga at 1.81 Å, 1 Cu at 2.42 Å and 4 Sr at 2.53 to 3.16 Å"}, "shortest_distances_of_other_pairs_Å": {"Sr–Cu": 3.2, "La–Cu": 3.2, "Ga–Ga": 3.35, "Sr–Ga": 3.38, "La–Ga": 3.49, "Sr–La": 3.56, "La–La": 3.72, "Sr–Sr": 3.72, "Cu–Cu": 3.83}, "lowest_mixture_of_other_formulas": [{"formula": "Sr2LaCu2GaO7", "space_group": "Ima2", "share_of_atoms": 0.642, "formation_energy_eV_per_atom": -2.338, "structure_is_from": "the Materials Project"}, {"formula": "La4Ga2O9", "space_group": "P2_1/c", "share_of_atoms": 0.185, "formation_energy_eV_per_atom": -3.22, "structure_is_from": "the Materials Project"}, {"formula": "SrLaGa3O7", "space_group": "Cmm2", "share_of_atoms": 0.148, "formation_energy_eV_per_atom": -2.684, "structure_is_by_analogy": true}, {"formula": "CuO", "space_group": "C2/c", "share_of_atoms": 0.025, "formation_energy_eV_per_atom": -0.771, "structure_is_from": "the Materials Project"}], "energy_above_that_mixture_meV_per_atom": 5}, "structure": {"cell": {"a": 17.389, "b": 5.539, "c": 5.333, "beta": 107.57}, "sites": [["Sr", "4a", 0, 0.2347, 0], ["La", "4a", 0.2145, 0.2664, 0.2112], ["Cu", "4a", 0.1071, 0.2484, 0.6065], ["Ga", "4a", 0.3614, 0.183, 0.8208], ["O", "4a", 0.1114, 0.4952, 0.3566], ["O", "4a", 0.1219, 0.0009, 0.8724], ["O", "4a", 0.2633, 0.3166, 0.7979], ["O", "4a", 0.3544, 0.1283, 0.4613], ["O", "4a", 0.462, 0.2931, 0.9815]], "relaxed_in": "r²SCAN", "before_relaxation": {"source": "a calculated one from the Materials Project", "space_group": "Cc", "cell": {"a": 17.43, "b": 5.649, "c": 5.376, "beta": 107.63}, "sites": [["Sr", "4a", 0, 0.2321, 0], ["La", "4a", 0.2158, 0.271, 0.2111], ["Cu", "4a", 0.1078, 0.2477, 0.6082], ["Ga", "4a", 0.3618, 0.1865, 0.8288], ["O", "4a", 0.111, 0.4936, 0.3562], ["O", "4a", 0.127, 0.0007, 0.8789], ["O", "4a", 0.2654, 0.3299, 0.8106], ["O", "4a", 0.3541, 0.1219, 0.4703], ["O", "4a", 0.4621, 0.3033, 0.9877]]}}, "notes_on_the_results": {"notes": ["Through its 9 O, Sr shares faces with 4 Sr, 1 La and 4 Cu, edges with 2 Ga, and corners with 4 Sr, 5 La and 2 Ga. Through its 8 O, La shares faces with 1 Sr, 2 La and 3 Cu, edges with 1 Cu and 1 Ga, and corners with 5 Sr, 4 La and 3 Ga. Through its 6 O, Cu shares faces with 4 Sr and 3 La, an edge with 1 La, and corners with 4 Cu (Cu–O–Cu 165 to 175°) and 2 Ga. Through its 4 O, Ga shares edges with 2 Sr and 1 La, and corners with 2 Sr, 3 La, 2 Cu and 2 Ga (Ga–O–Ga 123°).", "The formation energy is relative to fcc Sr (ferromagnetic in r²SCAN, unlike the real metal; the moments lower that metal by about 8 meV per Sr atom), double hcp La, fcc Cu, α-Ga and O₂ molecules.", "Learned potentials relaxed some other structures of this formula and put them higher, and DFT didn't calculate them, so one may still be lower. The nearest is in space group Cm, and is estimated to lie about 10 meV per atom higher.", "The band gap is indirect, from the zone-boundary point k = (0.5, 0.5, 0) to a point near k = (0, 0.5, 0.5). The least direct gap lies at the zone-boundary point k = (0.5, 0.5, −0.5). Here k is in the reciprocal axes of the conventional cell.", "Without a U, the gap in r²SCAN of a compound with moments on an open d shell can be several times too narrow."]}, "run_times": {"relaxation_and_ground_state": ["The learned potential PET-MAD, first guess at the structure, which DFT may not use (18 atoms): 32 s on 4 vCPUs (AMD EPYC).", "r²SCAN single point, 4 runs (18 atoms): from 23 s to 32 s (both of those: 36 k-points, spin-polarised) on 4 vCPUs (AMD EPYC), summing to 1.9 min.", "r²SCAN single point, 15 runs (spin-polarised): from 14 s (18 atoms, 120 k-points, light settings) to 2.6 min (18 atoms, 405 k-points) on 16 vCPUs (AMD EPYC), summing to 15 min.", "r²SCAN relaxation, 6 runs (18 atoms, spin-polarised): from 32 s (147 k-points, 5 steps) to 59 s (147 k-points, 6 steps) on 16 vCPUs (AMD EPYC), summing to 4.9 min.", "r²SCAN single point with band energies, 2 runs (18 atoms, 147 k-points, spin-polarised): 57 s (bands at 79 k-points) and 94 s (bands at 277 k-points) on 16 vCPUs (AMD EPYC).", "Together these used 6.2 vCPU-hours."]}}